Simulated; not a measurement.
{"formula": "Sc2GeTe4", "space_group": "C2/m", "property": "point defect", "of": {"defect": "Ge on Sc's site"}, "method": {"name": "HSE06 supercell at one k-point, with the atoms held where r²SCAN+rVV10 left them after a search in PBEsol, and corrected for its size", "program": "VASP 6.6.1, with our DFT code for the band gap and the permittivities, and pydefect 0.10.1 for the correction"}, "notes": ["Charges from +1 to −1 were calculated, in a supercell of 56 atoms whose images lie 11.0 Å apart. There, at one mean-value k-point, away from Γ, VASP relaxed ten defect structures with PBEsol, and then, with r²SCAN+rVV10, the best at each charge that the defect held. A relaxation stops, often at its first step in the second functional, once it is predicted to gain under 4 meV more in the first or 8 meV in the second, and that gain is counted. One that runs out of steps may have up to 50 meV left. The size correction (after Kumagai and Oba) uses a static permittivity of 24 to 72 by axis.", "Only the nearest neighbours are listed, so longer bonds may be left out.", "The remaining notes are on the crystal's structure and ground state.", "With spin–orbit coupling a gap in r²SCAN+rVV10 is usually too narrow, so it needn't be nearer the real one than the gap without."], "caution": "Some of these results are doubtful; see the notes after them.", "structure": {"cell": {"a": 15.418, "b": 4.139, "c": 7.21, "beta": 116.27}, "sites": [["Sc", "4i", 0.2596, 0, 0.2782], ["Ge", "2a", 0, 0, 0], ["Te", "4i", 0.1211, 0, 0.4554], ["Te", "4i", 0.3653, 0, 0.0242]], "relaxed_in": "r²SCAN+rVV10", "starting_structure": "a calculated one from the Alexandria database"}, "values": {"host_band_gap_eV": 0.8, "stable_charges": null, "transition_levels": [{"charges": "0/-1", "above_valence_band_eV": null, "below_conduction_band_eV": null}]}, "ground_state": {"method": "r²SCAN+rVV10", "program": "our DFT code", "energy_above_hull_meV_per_atom": 52, "magnetic_order": "none"}, "notes_on_the_results": {"notes": ["VASP then ran HSE06 on two of the defect's structures and on the perfect cell, with the atoms held. Those are the states that were stable in r²SCAN or might become so, and the hybrid hasn't tested any other charge. The valence-band top is the perfect cell's highest level, moved by r²SCAN's step from its k-point to the true top, and the gap of 0.8 eV is HSE06's by our DFT code. These values leave out spin–orbit coupling, which narrows the ground state's gap by 0.12 eV.", "As the Fermi level rises through the gap, the defect's charge seems to go from 0 to −1. (0/−1) isn't settled, and came out shallow: no deeper state of its hole was found, and a hydrogen-like model with a calculated band mass of 0.59 free-electron masses binds it by under 0.01 eV. No positive state was found to be stable in the gap.", "Counting from the valence-band top, the study from r²SCAN+rVV10's energies, in the same gap, has (0/−1) shallow, under 0.01 eV from the valence-band top by a hydrogen-like model. Not all of that study's levels are settled.", "At a charge of −1, it has 6 Te at 2.81 to 3.14 Å, where Sc had 6 Te at 2.87 to 3.00 Å.", "In HSE06 some of the charge is in a band at a charge of 0, so that state is left out.", "These further numbers aren't settled. A state at a charge of 0 isn't counted, since some of the charge is in a band. If it is counted, then by HSE06's own states, at 0 and −1, (0/−1) lies 0.01 eV above the valence-band top. The energy of so spread a hole depends on the cell. At its one k-point, the perfect crystal's highest filled level lies 0.21 eV below the valence-band top, and the hole gains up to 0.08 eV by exchange with itself.", "The study in r²SCAN has this doubt. By a count of its electrons it could be a donor, but no run at a positive charge gave a state that is counted. r²SCAN's valence band lies above HSE06's, and may cover a donor level. So any level near that band may be wrong, and a positive charge may be stable.", "The remaining notes are on the crystal's structure and ground state.", "In r²SCAN+rVV10, a gap as narrow as this crystal's is often half the real one, or less."], "on_the_method": {"known_error": "This sort of defect wasn't checked systematically, but donors' levels deeper than 0.1 eV were 0.3 eV from measured ones on average, and anion vacancies' 0.5 eV."}}, "run_times": {"this_property": ["Our DFT code, r²SCAN single point, 2 runs (7 atoms): 8 s (48 k-points) and 14 s (200 k-points) on 4 vCPUs.", "Our DFT code, r²SCAN single point with band energies, 3 runs (7 atoms, 135 k-points): from 15 s (bands at 205 k-points) to 39 s (bands at 52 k-points) on 4 vCPUs, summing to 74 s.", "Our DFT code, HSE06 single point with band energies (7 atoms, 80 k-points, bands at 5 k-points): 1.9 min on 16 vCPUs (AMD EPYC).", "Our DFT code, r²SCAN single point with band energies (7 atoms, 108 k-points, bands at 4 k-points): 11 s on 4 vCPUs (AMD EPYC).", "Our DFT code, r²SCAN DFPT Γ-point phonons, permittivity and Born charges with their ground state (7 atoms, 135 k-points, 525-point k-mesh for the density and further k-points of its own for the field's response): 1.7 min on 16 vCPUs (Intel Xeon).", "pydefect, finite-size charge corrections, 10 runs: 2 to 3 s each on 4 vCPUs (AMD EPYC), summing to 25 s.", "Its runs, timed or not, include those on the perfect crystal, and the semilocal search for the defect's structures."]}}